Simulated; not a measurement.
{"material": "amorphous Al₀.₉Si₀.₁O₀.₃₄N₀.₈ on GaN", "family": "amorphous insulators on GaN and silicon carbide", "design": {"channel": "GaN", "host": "Al", "guest": "Si", "share": 0.1, "nitrogen": 0.7}, "what": "one periodic stack of partly crystallised Al₀.₉Si₀.₁O₀.₃₄N₀.₈ and GaN(0001), with two interfaces", "formula": "Al63Ga120H18N181O26Si7", "method": "Quenched from the melt with the learned potential PET-MAD, and partly relaxed in r²SCAN with the channel's inner planes held. The barriers use this stack's line-up, HSE06 edges for the channel, and dielectric-dependent PBE0 edges for the vibrating glass. The channel is two mirrored halves, whose backs are capped with hydrogen and face each other across a gap.", "check_against_measurements": {"summary": "Barriers for holes were compared with 18 photoemission values from three groups, mostly of simple oxides on GaN. A change of insulator within one group's values was 0.63 eV off, against 1.03 eV for predicting no change, but among the metal oxides alone it was hardly better than predicting no change. Barriers for electrons failed the same check (1.6 eV off, no better than no change), and oxynitrides, the interface's own dipole and the other properties are unchecked.", "properties": {"barrier for holes": {"bar": "missed, with an error in a change of 0.63 eV, where 0.5 was allowed and predicting no change gives 1.03", "least_change_taken_as_resolved": "0.65 eV"}}, "failed": {"barrier for electrons": "an error in a change of 1.63 eV, against a bar of 0.50 and 1.60 for predicting no change"}}, "known_limit": "Against 12 measured cases on GaN and SiC, ten of this method's conduction edges were within about 0.8 eV, as often high as low. MgO's was about 3 eV too low, and that of an oxide of Al and Ti 1.5 eV too high. So a change in the barrier for electrons between insulators was no better than predicting none.", "caveats": ["By our own rule, a cell is partly crystallised if its cations' strongest Bragg peak is over half a perfect crystal's. Glassy ones have 0.15 to 0.4 of it, and some lie between.", "The hybrid's gaps of these glasses can miss those of real films by about 2 eV either way. Silica's is 9.9 eV against a measured 8.9 (Afanas'ev and Stesmans, 2000), and MgO's barriers on GaN are 2.3 eV for holes and 0.1 for electrons, against a measured 1.2 and 2.8 (Supardan and colleagues, 2019)."], "quench_ps": 13.8, "partly_crystallised": true, "strongest_bragg_peak_of_the_cations": 0.503, "barriers_ev": {"electrons": 1.84, "holes": -0.47}, "r2scan_gap_at_one_k_point_ev": 0.885, "largest_force_left_ev_angstrom": 0.075, "structure_from_learned_potential": {"lattice_angstrom": [[9.567, 5.524, 0.0], [-9.567, 5.524, 0.0], [0.0, 0.0, 48.112]], "sites_fractional": [["Ga", 0.0021, 0.5046, 0.583], ["Ga", 0.1691, 0.8346, 0.584], ["Ga", 0.0029, 0.0053, 0.5813], ["Ga", 0.1651, 0.3388, 0.5858], ["Ga", 0.3387, 0.669, 0.5829], ["Ga", 0.3347, 0.1709, 0.5811], ["Ga", 0.5051, 0.5017, 0.5804], ["Ga", 0.671, 0.8349, 0.5859], ["Ga", 0.5037, 0.0054, 0.5821], ["Ga", 0.6745, 0.3393, 0.584], ["Ga", 0.8405, 0.6731, 0.5797], ["Ga", 0.8338, 0.166, 0.5833], ["N", 0.1722, 0.6701, 0.5702], ["N", 0.3346, 0.001, 0.5698], ["N", 0.1681, 0.1749, 0.5698], ["N", 0.3344, 0.4998, 0.5706], ["N", 0.5054, 0.8375, 0.5712], ["N", 0.5053, 0.3344, 0.569], ["N", 0.6703, 0.6718, 0.5692], ["N", 0.8328, 0.9984, 0.5697], ["N", 0.669, 0.1706, 0.5695], ["N", 0.8367, 0.5036, 0.5692], ["N", 0.0082, 0.8406, 0.5691], ["N", 0.001, 0.3363, 0.5705], ["Ga", 0.1673, 0.6672, 0.5293], ["Ga", 0.3332, 0.9996, 0.529], ["Ga", 0.1668, 0.1685, 0.529], ["Ga", 0.3324, 0.4991, 0.5293], ["Ga", 0.5014, 0.8339, 0.5296], ["Ga", 0.5014, 0.3333, 0.5286], ["Ga", 0.6672, 0.6683, 0.5287], ["Ga", 0.8325, 0.9994, 0.5292], ["Ga", 0.6673, 0.1676, 0.5291], ["Ga", 0.8334, 0.4995, 0.5287], ["Ga", 0.002, 0.8349, 0.5285], ["Ga", 0.0004, 0.3336, 0.5296], ["N", 0.0, 0.5, 0.5159], ["N", 0.1667, 0.8333, 0.5159], ["N", 0.0, 0.0, 0.5159], ["N", 0.1667, 0.3333, 0.5159], ["N", 0.3333, 0.6667, 0.5159], ["N", 0.3333, 0.1667, 0.5159], ["N", 0.5, 0.5, 0.5159], ["N", 0.6667, 0.8333, 0.5159], ["N", 0.5, 0.0, 0.5159], ["N", 0.6667, 0.3333, 0.5159], ["N", 0.8333, 0.6667, 0.5159], ["N", 0.8333, 0.1667, 0.5159], ["Ga", 0.0, 0.5, 0.4752], ["Ga", 0.1667, 0.8333, 0.4752], ["Ga", 0.0, 0.0, 0.4752], ["Ga", 0.1667, 0.3333, 0.4752], ["Ga", 0.3333, 0.6667, 0.4752], ["Ga", 0.3333, 0.1667, 0.4752], ["Ga", 0.5, 0.5, 0.4752], ["Ga", 0.6667, 0.8333, 0.4752], ["Ga", 0.5, 0.0, 0.4752], ["Ga", 0.6667, 0.3333, 0.4752], ["Ga", 0.8333, 0.6667, 0.4752], ["Ga", 0.8333, 0.1667, 0.4752], ["N", 0.1667, 0.6667, 0.4619], ["N", 0.3333, 1.0, 0.4619], ["N", 0.1667, 0.1667, 0.4619], ["N", 0.3333, 0.5, 0.4619], ["N", 0.5, 0.8333, 0.4619], ["N", 0.5, 0.3333, 0.4619], ["N", 0.6667, 0.6667, 0.4619], ["N", 0.8333, 1.0, 0.4619], ["N", 0.6667, 0.1667, 0.4619], ["N", 0.8333, 0.5, 0.4619], ["N", 0.0, 0.8333, 0.4619], ["N", 1.0, 0.3333, 0.4619], ["Ga", 0.1667, 0.6667, 0.4212], ["Ga", 0.3333, 1.0, 0.4212], ["Ga", 0.1667, 0.1667, 0.4212], ["Ga", 0.3333, 0.5, 0.4212], ["Ga", 0.5, 0.8333, 0.4212], ["Ga", 0.5, 0.3333, 0.4212], ["Ga", 0.6667, 0.6667, 0.4212], ["Ga", 0.8333, 1.0, 0.4212], ["Ga", 0.6667, 0.1667, 0.4212], ["Ga", 0.8333, 0.5, 0.4212], ["Ga", 0.0, 0.8333, 0.4212], ["Ga", 1.0, 0.3333, 0.4212], ["N", 0.0, 0.5, 0.4079], ["N", 0.1667, 0.8333, 0.4079], ["N", 0.0, 0.0, 0.4079], ["N", 0.1667, 0.3333, 0.4079], ["N", 0.3333, 0.6667, 0.4079], ["N", 0.3333, 0.1667, 0.4079], ["N", 0.5, 0.5, 0.4079], ["N", 0.6667, 0.8333, 0.4079], ["N", 0.5, 0.0, 0.4079], ["N", 0.6667, 0.3333, 0.4079], ["N", 0.8333, 0.6667, 0.4079], ["N", 0.8333, 0.1667, 0.4079], ["Ga", 0.0, 0.5, 0.3672], ["Ga", 0.1667, 0.8333, 0.3672], ["Ga", 0.0, 0.0, 0.3672], ["Ga", 0.1667, 0.3333, 0.3672], ["Ga", 0.3333, 0.6667, 0.3672], ["Ga", 0.3333, 0.1667, 0.3672], ["Ga", 0.5, 0.5, 0.3672], ["Ga", 0.6667, 0.8333, 0.3672], ["Ga", 0.5, 0.0, 0.3672], ["Ga", 0.6667, 0.3333, 0.3672], ["Ga", 0.8333, 0.6667, 0.3672], ["Ga", 0.8333, 0.1667, 0.3672], ["N", 0.1667, 0.6667, 0.3539], ["N", 0.3333, 1.0, 0.3539], ["N", 0.1667, 0.1667, 0.3539], ["N", 0.3333, 0.5, 0.3539], ["N", 0.5, 0.8333, 0.3539], ["N", 0.5, 0.3333, 0.3539], ["N", 0.6667, 0.6667, 0.3539], ["N", 0.8333, 1.0, 0.3539], ["N", 0.6667, 0.1667, 0.3539], ["N", 0.8333, 0.5, 0.3539], ["N", 0.0, 0.8333, 0.3539], ["N", 1.0, 0.3333, 0.3539], ["H", 0.3333, 1.0, 0.3327], ["H", 0.1667, 0.1667, 0.3327], ["H", 0.3333, 0.5, 0.3327], ["H", 0.5, 0.8333, 0.3327], ["H", 0.6667, 0.6667, 0.3327], ["H", 0.6667, 0.1667, 0.3327], ["H", 0.8333, 0.5, 0.3327], ["H", 0.0, 0.8333, 0.3327], ["H", 1.0, 0.3333, 0.3327], ["Ga", 0.9971, 0.4988, 0.9987], ["Ga", 0.164, 0.8288, 0.0004], ["Ga", 0.0014, 0.0002, 0.0002], ["Ga", 0.1671, 0.3336, 0.0017], ["Ga", 0.3327, 0.6668, 0.002], ["Ga", 0.335, 0.1674, 0.0028], ["Ga", 0.4998, 0.5005, 0.0015], ["Ga", 0.6703, 0.8379, 0.0002], ["Ga", 0.4989, 0.0018, 0.9987], ["Ga", 0.6674, 0.3338, 0.9982], ["Ga", 0.8349, 0.6694, 0.9992], ["Ga", 0.8343, 0.1698, 0.9992], ["N", 0.1638, 0.6635, 0.0138], ["N", 0.3323, 0.9987, 0.0132], ["N", 0.1679, 0.1659, 0.0141], ["N", 0.3342, 0.5004, 0.0148], ["N", 0.502, 0.837, 0.0132], ["N", 0.5019, 0.334, 0.0133], ["N", 0.6678, 0.6693, 0.0133], ["N", 0.8356, 0.0029, 0.0132], ["N", 0.6657, 0.1675, 0.0127], ["N", 0.8318, 0.5004, 0.0127], ["N", 0.9999, 0.8336, 0.0138], ["N", 0.9992, 0.3346, 0.0136], ["Ga", 0.1656, 0.6656, 0.0542], ["Ga", 0.3335, 0.9991, 0.0542], ["Ga", 0.1663, 0.1663, 0.0546], ["Ga", 0.3335, 0.5, 0.0548], ["Ga", 0.5007, 0.8343, 0.054], ["Ga", 0.5013, 0.3337, 0.0543], ["Ga", 0.6675, 0.6675, 0.054], ["Ga", 0.8337, 0.0007, 0.0539], ["Ga", 0.6667, 0.1669, 0.0534], ["Ga", 0.8333, 0.5, 0.0534], ["Ga", 0.9999, 0.8332, 0.0541], ["Ga", 0.9994, 0.3338, 0.0539], ["N", 0.0, 0.5, 0.0673], ["N", 0.1667, 0.8333, 0.0673], ["N", 0.0, 0.0, 0.0673], ["N", 0.1667, 0.3333, 0.0673], ["N", 0.3333, 0.6667, 0.0673], ["N", 0.3333, 0.1667, 0.0673], ["N", 0.5, 0.5, 0.0673], ["N", 0.6667, 0.8333, 0.0673], ["N", 0.5, 0.0, 0.0673], ["N", 0.6667, 0.3333, 0.0673], ["N", 0.8333, 0.6667, 0.0673], ["N", 0.8333, 0.1667, 0.0673], ["Ga", 0.0, 0.5, 0.108], ["Ga", 0.1667, 0.8333, 0.108], ["Ga", 0.0, 0.0, 0.108], ["Ga", 0.1667, 0.3333, 0.108], ["Ga", 0.3333, 0.6667, 0.108], ["Ga", 0.3333, 0.1667, 0.108], ["Ga", 0.5, 0.5, 0.108], ["Ga", 0.6667, 0.8333, 0.108], ["Ga", 0.5, 0.0, 0.108], ["Ga", 0.6667, 0.3333, 0.108], ["Ga", 0.8333, 0.6667, 0.108], ["Ga", 0.8333, 0.1667, 0.108], ["N", 0.1667, 0.6667, 0.1213], ["N", 0.3333, 1.0, 0.1213], ["N", 0.1667, 0.1667, 0.1213], ["N", 0.3333, 0.5, 0.1213], ["N", 0.5, 0.8333, 0.1213], ["N", 0.5, 0.3333, 0.1213], ["N", 0.6667, 0.6667, 0.1213], ["N", 0.8333, 1.0, 0.1213], ["N", 0.6667, 0.1667, 0.1213], ["N", 0.8333, 0.5, 0.1213], ["N", 0.0, 0.8333, 0.1213], ["N", 1.0, 0.3333, 0.1213], ["Ga", 0.1667, 0.6667, 0.1619], ["Ga", 0.3333, 1.0, 0.1619], ["Ga", 0.1667, 0.1667, 0.1619], ["Ga", 0.3333, 0.5, 0.1619], ["Ga", 0.5, 0.8333, 0.1619], ["Ga", 0.5, 0.3333, 0.1619], ["Ga", 0.6667, 0.6667, 0.1619], ["Ga", 0.8333, 1.0, 0.1619], ["Ga", 0.6667, 0.1667, 0.1619], ["Ga", 0.8333, 0.5, 0.1619], ["Ga", 0.0, 0.8333, 0.1619], ["Ga", 1.0, 0.3333, 0.1619], ["N", 0.0, 0.5, 0.1752], ["N", 0.1667, 0.8333, 0.1752], ["N", 0.0, 0.0, 0.1752], ["N", 0.1667, 0.3333, 0.1752], ["N", 0.3333, 0.6667, 0.1752], ["N", 0.3333, 0.1667, 0.1752], ["N", 0.5, 0.5, 0.1752], ["N", 0.6667, 0.8333, 0.1752], ["N", 0.5, 0.0, 0.1752], ["N", 0.6667, 0.3333, 0.1752], ["N", 0.8333, 0.6667, 0.1752], ["N", 0.8333, 0.1667, 0.1752], ["Ga", 0.0, 0.5, 0.2159], ["Ga", 0.1667, 0.8333, 0.2159], ["Ga", 0.0, 0.0, 0.2159], ["Ga", 0.1667, 0.3333, 0.2159], ["Ga", 0.3333, 0.6667, 0.2159], ["Ga", 0.3333, 0.1667, 0.2159], ["Ga", 0.5, 0.5, 0.2159], ["Ga", 0.6667, 0.8333, 0.2159], ["Ga", 0.5, 0.0, 0.2159], ["Ga", 0.6667, 0.3333, 0.2159], ["Ga", 0.8333, 0.6667, 0.2159], ["Ga", 0.8333, 0.1667, 0.2159], ["N", 0.1667, 0.6667, 0.2292], ["N", 0.3333, 1.0, 0.2292], ["N", 0.1667, 0.1667, 0.2292], ["N", 0.3333, 0.5, 0.2292], ["N", 0.5, 0.8333, 0.2292], ["N", 0.5, 0.3333, 0.2292], ["N", 0.6667, 0.6667, 0.2292], ["N", 0.8333, 1.0, 0.2292], ["N", 0.6667, 0.1667, 0.2292], ["N", 0.8333, 0.5, 0.2292], ["N", 0.0, 0.8333, 0.2292], ["N", 1.0, 0.3333, 0.2292], ["H", 0.3333, 1.0, 0.2504], ["H", 0.1667, 0.1667, 0.2504], ["H", 0.3333, 0.5, 0.2504], ["H", 0.5, 0.8333, 0.2504], ["H", 0.6667, 0.6667, 0.2504], ["H", 0.6667, 0.1667, 0.2504], ["H", 0.8333, 0.5, 0.2504], ["H", 0.0, 0.8333, 0.2504], ["H", 1.0, 0.3333, 0.2504], ["Al", 0.374, 0.6948, 0.8032], ["N", 0.394, 0.6597, 0.7281], ["O", 0.3505, 0.6591, 0.622], ["Al", 0.4135, 0.9752, 0.844], ["N", 0.418, 0.6232, 0.8797], ["O", 0.0345, 0.6547, 0.8219], ["N", 0.8363, 0.2136, 0.727], ["Al", 0.3307, 0.0122, 0.6327], ["Al", 0.215, 0.4227, 0.7884], ["Al", 0.6899, 0.6504, 0.6347], ["N", 0.9885, 0.6598, 0.6656], ["Al", 0.2745, 0.5046, 0.6459], ["N", 0.785, 0.4691, 0.8623], ["Al", 0.8771, 0.0818, 0.7421], ["O", 0.8543, 0.6952, 0.6183], ["Al", 0.501, 0.6701, 0.954], ["N", 0.5304, 0.4585, 0.8567], ["Al", 0.1744, 0.1787, 0.7469], ["Al", 0.0086, 0.6912, 0.7377], ["N", 0.6769, 0.815, 0.6267], ["Al", 0.33, 0.8243, 0.9462], ["Al", 0.3019, 0.1501, 0.8935], ["O", 0.1277, 0.5882, 0.8704], ["Al", 0.2907, 0.7106, 0.7524], ["Al", 0.0276, 0.5536, 0.7907], ["Al", 0.0269, 0.5277, 0.6882], ["N", 0.0297, 0.1859, 0.9102], ["Al", 0.0731, 0.2207, 0.8394], ["N", 0.4986, 0.5024, 0.9603], ["O", 0.0212, 0.0751, 0.7225], ["N", 0.1734, 0.842, 0.6248], ["N", 0.0084, 0.0043, 0.9596], ["N", 0.6625, 0.336, 0.9573], ["Al", 0.8614, 0.7031, 0.6855], ["O", 0.3965, 0.0838, 0.8204], ["Al", 0.3678, 0.4601, 0.8458], ["Al", 0.87, 0.3798, 0.7418], ["N", 0.8967, 0.3699, 0.6676], ["Al", 0.4905, 0.992, 0.6759], ["N", 0.3354, 0.6652, 0.9616], ["Si", 0.1752, 0.3271, 0.8972], ["Al", 0.9161, 0.7115, 0.8051], ["Al", 0.167, 0.4954, 0.9489], ["O", 0.0038, 0.5258, 0.6211], ["O", 0.234, 0.996, 0.916], ["O", 0.4556, 0.3118, 0.6678], ["O", 0.7047, 0.4119, 0.7472], ["Al", 0.8205, 0.2062, 0.6896], ["Al", 0.5003, 0.7726, 0.8556], ["N", 0.9968, 0.4981, 0.9574], ["Al", 0.1724, 0.1748, 0.6348], ["Al", 0.6682, 0.5106, 0.9467], ["Al", 0.3314, 0.1632, 0.6865], ["N", 0.945, 0.8866, 0.8068], ["Al", 0.4125, 0.5047, 0.7393], ["O", 0.6969, 0.9496, 0.7491], ["N", 0.8925, 0.0669, 0.8513], ["N", 0.8163, 0.1458, 0.622], ["Al", 0.9033, 0.2282, 0.7926], ["N", 0.9888, 0.6797, 0.9053], ["Si", 0.7078, 0.5478, 0.8451], ["Al", 0.9657, 0.2759, 0.6444], ["Al", 0.1689, 0.9934, 0.9493], ["N", 0.1871, 0.474, 0.9127], ["Al", 0.8341, 0.483, 0.648], ["Si", 0.2652, 0.6197, 0.8935], ["Al", 0.9997, 0.81, 0.6412], ["N", 0.1964, 0.5837, 0.6697], ["Al", 0.834, 0.6994, 0.8925], ["Al", 0.59, 0.0087, 0.7755], ["Al", 0.0024, 0.0421, 0.6865], ["N", 0.6695, 0.8382, 0.9574], ["N", 0.4934, 0.0012, 0.9577], ["Si", 0.7183, 0.0311, 0.8373], ["N", 0.2025, 0.5884, 0.7826], ["O", 0.1742, 0.1352, 0.6708], ["N", 0.4408, 0.5725, 0.6664], ["O", 0.6491, 0.1404, 0.6721], ["N", 0.8067, 0.7207, 0.8558], ["N", 0.3889, 0.5292, 0.8105], ["O", 0.3369, 0.171, 0.9593], ["Al", 0.9367, 0.504, 0.8837], ["O", 0.6601, 0.0327, 0.9114], ["Al", 0.1786, 0.7216, 0.8441], ["O", 0.0116, 0.025, 0.6209], ["N", 0.4793, 0.8334, 0.6745], ["O", 0.1411, 0.0733, 0.8758], ["N", 0.6761, 0.337, 0.6247], ["O", 0.9716, 0.6652, 0.7737], ["N", 0.6024, 0.061, 0.8594], ["Al", 0.5073, 0.3323, 0.6326], ["N", 0.3633, 0.7848, 0.835], ["O", 0.4984, 0.0307, 0.6227], ["O", 0.3557, 0.0281, 0.6702], ["Al", 0.507, 0.7486, 0.6454], ["N", 0.9158, 0.8738, 0.6666], ["O", 0.5404, 0.4983, 0.6185], ["N", 0.7256, 0.0971, 0.8045], ["N", 0.8733, 0.3792, 0.7816], ["N", 0.1994, 0.3514, 0.8625], ["N", 0.5224, 0.4506, 0.719], ["O", 0.2374, 0.8849, 0.8625], ["N", 0.8355, 0.6743, 0.9586], ["Al", 0.5639, 0.7728, 0.7522], ["N", 0.5131, 0.1921, 0.9017], ["Al", 0.6938, 0.5765, 0.7369], ["Si", 0.3939, 0.1447, 0.7901], ["N", 0.8345, 0.1689, 0.9589], ["Al", 0.8431, 0.8445, 0.9453], ["Al", 0.1329, 0.6672, 0.643], ["Al", 0.7087, 0.3967, 0.7862], ["Al", 0.3688, 0.6641, 0.6907], ["Al", 0.9733, 0.0386, 0.8866], ["N", 0.5008, 0.3244, 0.7838], ["Si", 0.6477, 0.1442, 0.8917], ["Al", 0.5395, 0.5137, 0.7936], ["N", 0.3277, 0.1522, 0.7239], ["Al", 0.9975, 0.666, 0.9447], ["N", 0.2952, 0.7689, 0.9099], ["N", 0.3363, 0.329, 0.9088], ["N", 0.4728, 0.0877, 0.7645], ["Al", 0.6663, 0.0071, 0.9465], ["N", 0.6519, 0.8534, 0.8351], ["Al", 0.5, 0.2931, 0.7422], ["Si", 0.0652, 0.0464, 0.7942], ["N", 0.1642, 0.8275, 0.9603], ["N", 0.2134, 0.0641, 0.7745], ["Al", 0.8303, 0.33, 0.9429], ["Al", 0.8283, 0.8729, 0.8357], ["N", 0.9104, 0.1231, 0.6702], ["N", 0.5863, 0.6217, 0.7615], ["N", 0.2627, 0.3635, 0.7565], ["N", 0.862, 0.704, 0.7227], ["N", 0.7095, 0.5615, 0.6654], ["Al", 0.1782, 0.8314, 0.8973], ["O", 0.2092, 0.8155, 0.7403], ["N", 0.0097, 0.5361, 0.7252], ["Al", 0.4938, 0.5018, 0.892], ["N", 0.9872, 0.1259, 0.7738], ["Al", 0.6737, 0.1729, 0.6347], ["O", 0.0609, 0.3337, 0.8123], ["Al", 0.2953, 0.0003, 0.747], ["Al", 0.5339, 0.4845, 0.6818], ["Al", 0.3328, 0.3398, 0.9473], ["N", 0.1699, 0.3318, 0.9622], ["Al", 0.0051, 0.1721, 0.947], ["N", 0.6621, 0.5403, 0.9092], ["Al", 0.8425, 0.9834, 0.6416], ["N", 0.7246, 0.5502, 0.8084], ["Al", 0.5041, 0.1696, 0.9424], ["N", 0.4576, 0.8194, 0.775], ["N", 0.333, 0.1748, 0.621], ["Al", 0.6598, 0.3827, 0.8907], ["N", 0.7965, 0.3235, 0.9039], ["O", 0.1562, 0.1588, 0.8181], ["O", 0.8709, 0.8683, 0.9081], ["N", 0.1528, 0.3328, 0.6282]]}, "structure_after_r2scan": {"lattice_angstrom": [[9.567, 5.524, 0.0], [-9.567, 5.524, 0.0], [0.0, 0.0, 48.112]], "sites_fractional": [["Ga", 0.0019, 0.5029, 0.5833], ["Ga", 0.1667, 0.831, 0.5837], ["Ga", 0.003, 0.0048, 0.5819], ["Ga", 0.1653, 0.3372, 0.5865], ["Ga", 0.339, 0.6689, 0.5837], ["Ga", 0.3333, 0.1687, 0.581], ["Ga", 0.5051, 0.5005, 0.5807], ["Ga", 0.6698, 0.8341, 0.5866], ["Ga", 0.5043, 0.0046, 0.5812], ["Ga", 0.6745, 0.3362, 0.5844], ["Ga", 0.8386, 0.6717, 0.5804], ["Ga", 0.833, 0.1644, 0.584], ["N", 0.1719, 0.6677, 0.5701], ["N", 0.3332, 0.9988, 0.5694], ["N", 0.1675, 0.1738, 0.5696], ["N", 0.3345, 0.4995, 0.5709], ["N", 0.5051, 0.8357, 0.571], ["N", 0.5054, 0.3332, 0.569], ["N", 0.6694, 0.6711, 0.5694], ["N", 0.8327, 0.9971, 0.57], ["N", 0.6703, 0.1699, 0.569], ["N", 0.8362, 0.5029, 0.5695], ["N", 0.0062, 0.8391, 0.5692], ["N", 0.0012, 0.3348, 0.5707], ["Ga", 0.1674, 0.6669, 0.5295], ["Ga", 0.3329, 0.9993, 0.529], ["Ga", 0.1665, 0.1685, 0.5292], ["Ga", 0.3322, 0.499, 0.5298], ["Ga", 0.5013, 0.8334, 0.5298], ["Ga", 0.5015, 0.3331, 0.5289], ["Ga", 0.6671, 0.6684, 0.5291], ["Ga", 0.8323, 0.9991, 0.5296], ["Ga", 0.6677, 0.1678, 0.5291], ["Ga", 0.8333, 0.4994, 0.5291], ["Ga", 0.0016, 0.8348, 0.5288], ["Ga", 0.0004, 0.3332, 0.53], ["N", 0.0, 0.5, 0.5159], ["N", 0.1667, 0.8333, 0.5159], ["N", 0.0, 0.0, 0.5159], ["N", 0.1667, 0.3333, 0.5159], ["N", 0.3333, 0.6667, 0.5159], ["N", 0.3333, 0.1667, 0.5159], ["N", 0.5, 0.5, 0.5159], ["N", 0.6667, 0.8333, 0.5159], ["N", 0.5, 0.0, 0.5159], ["N", 0.6667, 0.3333, 0.5159], ["N", 0.8333, 0.6667, 0.5159], ["N", 0.8333, 0.1667, 0.5159], ["Ga", 0.0, 0.5, 0.4752], ["Ga", 0.1667, 0.8333, 0.4752], ["Ga", 0.0, 0.0, 0.4752], ["Ga", 0.1667, 0.3333, 0.4752], ["Ga", 0.3333, 0.6667, 0.4752], ["Ga", 0.3333, 0.1667, 0.4752], ["Ga", 0.5, 0.5, 0.4752], ["Ga", 0.6667, 0.8333, 0.4752], ["Ga", 0.5, 0.0, 0.4752], ["Ga", 0.6667, 0.3333, 0.4752], ["Ga", 0.8333, 0.6667, 0.4752], ["Ga", 0.8333, 0.1667, 0.4752], ["N", 0.1667, 0.6667, 0.4619], ["N", 0.3333, 1.0, 0.4619], ["N", 0.1667, 0.1667, 0.4619], ["N", 0.3333, 0.5, 0.4619], ["N", 0.5, 0.8333, 0.4619], ["N", 0.5, 0.3333, 0.4619], ["N", 0.6667, 0.6667, 0.4619], ["N", 0.8333, 1.0, 0.4619], ["N", 0.6667, 0.1667, 0.4619], ["N", 0.8333, 0.5, 0.4619], ["N", 0.0, 0.8333, 0.4619], ["N", 1.0, 0.3333, 0.4619], ["Ga", 0.1667, 0.6667, 0.4212], ["Ga", 0.3333, 1.0, 0.4212], ["Ga", 0.1667, 0.1667, 0.4212], ["Ga", 0.3333, 0.5, 0.4212], ["Ga", 0.5, 0.8333, 0.4212], ["Ga", 0.5, 0.3333, 0.4212], ["Ga", 0.6667, 0.6667, 0.4212], ["Ga", 0.8333, 1.0, 0.4212], ["Ga", 0.6667, 0.1667, 0.4212], ["Ga", 0.8333, 0.5, 0.4212], ["Ga", 0.0, 0.8333, 0.4212], ["Ga", 1.0, 0.3333, 0.4212], ["N", 0.0, 0.5, 0.4079], ["N", 0.1667, 0.8333, 0.4079], ["N", 0.0, 0.0, 0.4079], ["N", 0.1667, 0.3333, 0.4079], ["N", 0.3333, 0.6667, 0.4079], ["N", 0.3333, 0.1667, 0.4079], ["N", 0.5, 0.5, 0.4079], ["N", 0.6667, 0.8333, 0.4079], ["N", 0.5, 0.0, 0.4079], ["N", 0.6667, 0.3333, 0.4079], ["N", 0.8333, 0.6667, 0.4079], ["N", 0.8333, 0.1667, 0.4079], ["Ga", 0.0, 0.5, 0.3672], ["Ga", 0.1667, 0.8333, 0.3672], ["Ga", 0.0, 0.0, 0.3672], ["Ga", 0.1667, 0.3333, 0.3672], ["Ga", 0.3333, 0.6667, 0.3672], ["Ga", 0.3333, 0.1667, 0.3672], ["Ga", 0.5, 0.5, 0.3672], ["Ga", 0.6667, 0.8333, 0.3672], ["Ga", 0.5, 0.0, 0.3672], ["Ga", 0.6667, 0.3333, 0.3672], ["Ga", 0.8333, 0.6667, 0.3672], ["Ga", 0.8333, 0.1667, 0.3672], ["N", 0.1667, 0.6667, 0.3539], ["N", 0.3333, 1.0, 0.3539], ["N", 0.1667, 0.1667, 0.3539], ["N", 0.3333, 0.5, 0.3539], ["N", 0.5, 0.8333, 0.3539], ["N", 0.5, 0.3333, 0.3539], ["N", 0.6667, 0.6667, 0.3539], ["N", 0.8333, 1.0, 0.3539], ["N", 0.6667, 0.1667, 0.3539], ["N", 0.8333, 0.5, 0.3539], ["N", 0.0, 0.8333, 0.3539], ["N", 1.0, 0.3333, 0.3539], ["H", 0.3333, 1.0, 0.3327], ["H", 0.1667, 0.1667, 0.3327], ["H", 0.3333, 0.5, 0.3327], ["H", 0.5, 0.8333, 0.3327], ["H", 0.6667, 0.6667, 0.3327], ["H", 0.6667, 0.1667, 0.3327], ["H", 0.8333, 0.5, 0.3327], ["H", 0.0, 0.8333, 0.3327], ["H", 1.0, 0.3333, 0.3327], ["Ga", 0.9943, 0.4962, 0.9986], ["Ga", 0.1605, 0.8261, 0.0004], ["Ga", 0.9978, 0.9972, 0.0], ["Ga", 0.1641, 0.3307, 0.0014], ["Ga", 0.3307, 0.6642, 0.0013], ["Ga", 0.332, 0.165, 0.0024], ["Ga", 0.4965, 0.4991, 0.0006], ["Ga", 0.666, 0.8338, 0.9993], ["Ga", 0.496, 0.9993, 0.9987], ["Ga", 0.6641, 0.3312, 0.9981], ["Ga", 0.8317, 0.6666, 0.999], ["Ga", 0.8314, 0.1668, 0.9991], ["N", 0.162, 0.6613, 0.0137], ["N", 0.3296, 0.9969, 0.0133], ["N", 0.1651, 0.1631, 0.014], ["N", 0.3316, 0.498, 0.0146], ["N", 0.4995, 0.8344, 0.0131], ["N", 0.4986, 0.3324, 0.0131], ["N", 0.6647, 0.6667, 0.0131], ["N", 0.8318, 0.9994, 0.013], ["N", 0.6633, 0.1655, 0.0127], ["N", 0.8293, 0.4982, 0.0126], ["N", 0.9967, 0.831, 0.0138], ["N", 0.9966, 0.3321, 0.0136], ["Ga", 0.1655, 0.6654, 0.054], ["Ga", 0.3331, 0.9991, 0.054], ["Ga", 0.1661, 0.166, 0.0544], ["Ga", 0.3333, 0.4999, 0.0545], ["Ga", 0.5005, 0.834, 0.0537], ["Ga", 0.5008, 0.3338, 0.054], ["Ga", 0.667, 0.6672, 0.0537], ["Ga", 0.833, 0.0001, 0.0537], ["Ga", 0.6663, 0.1667, 0.0533], ["Ga", 0.833, 0.4998, 0.0533], ["Ga", 0.9993, 0.8329, 0.054], ["Ga", 0.9991, 0.3335, 0.0538], ["N", 0.0, 0.5, 0.0673], ["N", 0.1667, 0.8333, 0.0673], ["N", 0.0, 0.0, 0.0673], ["N", 0.1667, 0.3333, 0.0673], ["N", 0.3333, 0.6667, 0.0673], ["N", 0.3333, 0.1667, 0.0673], ["N", 0.5, 0.5, 0.0673], ["N", 0.6667, 0.8333, 0.0673], ["N", 0.5, 0.0, 0.0673], ["N", 0.6667, 0.3333, 0.0673], ["N", 0.8333, 0.6667, 0.0673], ["N", 0.8333, 0.1667, 0.0673], ["Ga", 0.0, 0.5, 0.108], ["Ga", 0.1667, 0.8333, 0.108], ["Ga", 0.0, 0.0, 0.108], ["Ga", 0.1667, 0.3333, 0.108], ["Ga", 0.3333, 0.6667, 0.108], ["Ga", 0.3333, 0.1667, 0.108], ["Ga", 0.5, 0.5, 0.108], ["Ga", 0.6667, 0.8333, 0.108], ["Ga", 0.5, 0.0, 0.108], ["Ga", 0.6667, 0.3333, 0.108], ["Ga", 0.8333, 0.6667, 0.108], ["Ga", 0.8333, 0.1667, 0.108], ["N", 0.1667, 0.6667, 0.1213], ["N", 0.3333, 1.0, 0.1213], ["N", 0.1667, 0.1667, 0.1213], ["N", 0.3333, 0.5, 0.1213], ["N", 0.5, 0.8333, 0.1213], ["N", 0.5, 0.3333, 0.1213], ["N", 0.6667, 0.6667, 0.1213], ["N", 0.8333, 1.0, 0.1213], ["N", 0.6667, 0.1667, 0.1213], ["N", 0.8333, 0.5, 0.1213], ["N", 0.0, 0.8333, 0.1213], ["N", 1.0, 0.3333, 0.1213], ["Ga", 0.1667, 0.6667, 0.1619], ["Ga", 0.3333, 1.0, 0.1619], ["Ga", 0.1667, 0.1667, 0.1619], ["Ga", 0.3333, 0.5, 0.1619], ["Ga", 0.5, 0.8333, 0.1619], ["Ga", 0.5, 0.3333, 0.1619], ["Ga", 0.6667, 0.6667, 0.1619], ["Ga", 0.8333, 1.0, 0.1619], ["Ga", 0.6667, 0.1667, 0.1619], ["Ga", 0.8333, 0.5, 0.1619], ["Ga", 0.0, 0.8333, 0.1619], ["Ga", 1.0, 0.3333, 0.1619], ["N", 0.0, 0.5, 0.1752], ["N", 0.1667, 0.8333, 0.1752], ["N", 0.0, 0.0, 0.1752], ["N", 0.1667, 0.3333, 0.1752], ["N", 0.3333, 0.6667, 0.1752], ["N", 0.3333, 0.1667, 0.1752], ["N", 0.5, 0.5, 0.1752], ["N", 0.6667, 0.8333, 0.1752], ["N", 0.5, 0.0, 0.1752], ["N", 0.6667, 0.3333, 0.1752], ["N", 0.8333, 0.6667, 0.1752], ["N", 0.8333, 0.1667, 0.1752], ["Ga", 0.0, 0.5, 0.2159], ["Ga", 0.1667, 0.8333, 0.2159], ["Ga", 0.0, 0.0, 0.2159], ["Ga", 0.1667, 0.3333, 0.2159], ["Ga", 0.3333, 0.6667, 0.2159], ["Ga", 0.3333, 0.1667, 0.2159], ["Ga", 0.5, 0.5, 0.2159], ["Ga", 0.6667, 0.8333, 0.2159], ["Ga", 0.5, 0.0, 0.2159], ["Ga", 0.6667, 0.3333, 0.2159], ["Ga", 0.8333, 0.6667, 0.2159], ["Ga", 0.8333, 0.1667, 0.2159], ["N", 0.1667, 0.6667, 0.2292], ["N", 0.3333, 1.0, 0.2292], ["N", 0.1667, 0.1667, 0.2292], ["N", 0.3333, 0.5, 0.2292], ["N", 0.5, 0.8333, 0.2292], ["N", 0.5, 0.3333, 0.2292], ["N", 0.6667, 0.6667, 0.2292], ["N", 0.8333, 1.0, 0.2292], ["N", 0.6667, 0.1667, 0.2292], ["N", 0.8333, 0.5, 0.2292], ["N", 0.0, 0.8333, 0.2292], ["N", 1.0, 0.3333, 0.2292], ["H", 0.3333, 1.0, 0.2504], ["H", 0.1667, 0.1667, 0.2504], ["H", 0.3333, 0.5, 0.2504], ["H", 0.5, 0.8333, 0.2504], ["H", 0.6667, 0.6667, 0.2504], ["H", 0.6667, 0.1667, 0.2504], ["H", 0.8333, 0.5, 0.2504], ["H", 0.0, 0.8333, 0.2504], ["H", 1.0, 0.3333, 0.2504], ["Al", 0.3731, 0.6774, 0.8053], ["N", 0.3926, 0.6474, 0.729], ["O", 0.3511, 0.6639, 0.6227], ["Al", 0.4081, 0.9647, 0.8442], ["N", 0.4286, 0.6341, 0.8869], ["O", 0.0301, 0.6415, 0.8225], ["N", 0.832, 0.2006, 0.7273], ["Al", 0.333, 0.004, 0.631], ["Al", 0.2113, 0.4118, 0.7885], ["Al", 0.685, 0.65, 0.636], ["N", 0.9873, 0.6534, 0.6656], ["Al", 0.2798, 0.5078, 0.6465], ["N", 0.7786, 0.452, 0.8618], ["Al", 0.8659, 0.0659, 0.7422], ["O", 0.85, 0.6964, 0.6187], ["Al", 0.494, 0.6648, 0.9504], ["N", 0.5266, 0.4423, 0.8575], ["Al", 0.1421, 0.1715, 0.7511], ["Al", 0.0077, 0.6789, 0.7382], ["N", 0.6745, 0.8168, 0.6278], ["Al", 0.3234, 0.8197, 0.9464], ["Al", 0.2976, 0.1424, 0.8934], ["O", 0.1236, 0.5786, 0.8714], ["Al", 0.291, 0.6966, 0.7542], ["Al", 0.0245, 0.5408, 0.7914], ["Al", 0.0258, 0.5194, 0.6885], ["N", 0.0266, 0.178, 0.9098], ["Al", 0.0708, 0.2045, 0.8393], ["N", 0.4932, 0.4984, 0.9596], ["O", 0.0187, 0.0692, 0.7229], ["N", 0.1701, 0.8348, 0.6241], ["N", 0.0025, 0.9986, 0.9595], ["N", 0.6573, 0.3309, 0.9574], ["Al", 0.8627, 0.6989, 0.6859], ["O", 0.3869, 0.0764, 0.8216], ["Al", 0.3621, 0.4162, 0.8425], ["Al", 0.8699, 0.3675, 0.742], ["N", 0.8936, 0.363, 0.6681], ["Al", 0.4774, 0.0049, 0.6867], ["N", 0.3305, 0.6601, 0.9612], ["Si", 0.1731, 0.3199, 0.8969], ["Al", 0.9121, 0.6966, 0.8054], ["Al", 0.1613, 0.4892, 0.9488], ["O", 0.0036, 0.5221, 0.6212], ["O", 0.2258, 0.9882, 0.9159], ["O", 0.4523, 0.3132, 0.6666], ["O", 0.7076, 0.3985, 0.7463], ["Al", 0.8149, 0.1973, 0.6898], ["Al", 0.4997, 0.7665, 0.8589], ["N", 0.9915, 0.4924, 0.9574], ["Al", 0.1757, 0.1734, 0.636], ["Al", 0.6628, 0.5053, 0.9463], ["Al", 0.3424, 0.1569, 0.6847], ["N", 0.9409, 0.8715, 0.8069], ["Al", 0.409, 0.4895, 0.739], ["O", 0.6913, 0.9334, 0.7497], ["N", 0.8902, 0.0539, 0.8517], ["N", 0.8153, 0.1423, 0.6226], ["Al", 0.8976, 0.2148, 0.7936], ["N", 0.9806, 0.67, 0.9052], ["Si", 0.7057, 0.5347, 0.8447], ["Al", 0.9657, 0.273, 0.6451], ["Al", 0.1633, 0.9882, 0.9492], ["N", 0.1794, 0.4638, 0.9127], ["Al", 0.8309, 0.4759, 0.649], ["Si", 0.2626, 0.615, 0.8951], ["Al", 0.9989, 0.8027, 0.6416], ["N", 0.1951, 0.5778, 0.6702], ["Al", 0.8273, 0.6902, 0.8924], ["Al", 0.5858, 0.9874, 0.7779], ["Al", 0.0042, 0.0391, 0.6868], ["N", 0.6637, 0.8323, 0.957], ["N", 0.4887, 0.9967, 0.958], ["Si", 0.7147, 0.0176, 0.8383], ["N", 0.2003, 0.576, 0.7844], ["O", 0.1797, 0.1356, 0.6726], ["N", 0.4482, 0.583, 0.667], ["O", 0.6425, 0.1321, 0.6732], ["N", 0.8036, 0.7064, 0.8555], ["N", 0.3866, 0.5074, 0.8099], ["O", 0.331, 0.1651, 0.9596], ["Al", 0.9298, 0.4927, 0.8838], ["O", 0.6535, 0.0256, 0.9118], ["Al", 0.1749, 0.7086, 0.8446], ["O", 0.0138, 0.0286, 0.621], ["N", 0.4685, 0.8431, 0.6775], ["O", 0.1375, 0.0649, 0.8752], ["N", 0.6747, 0.3298, 0.625], ["O", 0.9689, 0.6515, 0.7741], ["N", 0.5965, 0.0494, 0.8599], ["Al", 0.5072, 0.3287, 0.6321], ["N", 0.361, 0.7704, 0.8369], ["O", 0.4996, 0.026, 0.6202], ["O", 0.3523, 0.0228, 0.6665], ["Al", 0.5074, 0.7642, 0.648], ["N", 0.9195, 0.8709, 0.6669], ["O", 0.5414, 0.4961, 0.6185], ["N", 0.7233, 0.0824, 0.8056], ["N", 0.8709, 0.3658, 0.782], ["N", 0.201, 0.3407, 0.8621], ["N", 0.5158, 0.4302, 0.7186], ["O", 0.2309, 0.8733, 0.8623], ["N", 0.8306, 0.669, 0.9586], ["Al", 0.5601, 0.7561, 0.7529], ["N", 0.5055, 0.1832, 0.9015], ["Al", 0.6921, 0.5624, 0.7364], ["Si", 0.3944, 0.131, 0.7899], ["N", 0.8297, 0.1636, 0.9588], ["Al", 0.8375, 0.8386, 0.945], ["Al", 0.133, 0.6619, 0.6433], ["Al", 0.7069, 0.3821, 0.7859], ["Al", 0.3673, 0.6665, 0.6921], ["Al", 0.9701, 0.0298, 0.8865], ["N", 0.503, 0.3088, 0.782], ["Si", 0.6413, 0.1364, 0.8917], ["Al", 0.5381, 0.4971, 0.7922], ["N", 0.4046, 0.1132, 0.7167], ["Al", 0.9922, 0.6598, 0.9444], ["N", 0.2821, 0.7613, 0.9109], ["N", 0.3317, 0.3205, 0.9088], ["N", 0.467, 0.0586, 0.7685], ["Al", 0.661, 0.0012, 0.9466], ["N", 0.6476, 0.8397, 0.8372], ["Al", 0.5153, 0.2777, 0.7396], ["Si", 0.0612, 0.028, 0.794], ["N", 0.1582, 0.8224, 0.9605], ["N", 0.2146, 0.0591, 0.7711], ["Al", 0.8241, 0.3238, 0.9427], ["Al", 0.8237, 0.8588, 0.8361], ["N", 0.912, 0.1198, 0.6705], ["N", 0.5843, 0.6055, 0.7606], ["N", 0.2544, 0.3543, 0.7559], ["N", 0.8611, 0.6927, 0.723], ["N", 0.7088, 0.5581, 0.6658], ["Al", 0.1681, 0.8231, 0.8968], ["O", 0.2101, 0.8002, 0.7412], ["N", 0.0083, 0.5241, 0.7255], ["Al", 0.4881, 0.4978, 0.8918], ["N", 0.9806, 0.1104, 0.7741], ["Al", 0.6667, 0.161, 0.6362], ["O", 0.0576, 0.3163, 0.8125], ["Al", 0.3079, 0.9858, 0.7464], ["Al", 0.5324, 0.4827, 0.6819], ["Al", 0.3273, 0.3342, 0.9471], ["N", 0.1646, 0.3259, 0.9621], ["Al", 0.9999, 0.1664, 0.9466], ["N", 0.6572, 0.5329, 0.9089], ["Al", 0.8447, 0.9827, 0.6418], ["N", 0.7201, 0.5347, 0.8082], ["Al", 0.4997, 0.1642, 0.9421], ["N", 0.4573, 0.7981, 0.777], ["N", 0.3325, 0.1702, 0.6204], ["Al", 0.6503, 0.3738, 0.8898], ["N", 0.7883, 0.3137, 0.9042], ["O", 0.1547, 0.1438, 0.8174], ["O", 0.8665, 0.8606, 0.908], ["N", 0.157, 0.3331, 0.6287]]}, "definitions": "The barrier for holes is the channel's valence edge less the insulator's, and that for electrons is the insulator's conduction edge less the channel's. By our own rule, the glass's valence edge passes over one filled level for every 20 anions, which in oxides usually puts it 0.2 to 0.7 eV under the highest, and with nitrogen can put it further. Its conduction edge passes over up to as many empty levels that are spread over fewer than ten atoms.", "run_times": ["r²SCAN and HSE06 on the channel's crystal (4 atoms): 11 s on 16 vCPUs (Intel Xeon).", "melt, quench and vibrations of the glass with PET-MAD, 6 runs (131 atoms): 1,209 to 3,843 s each on 4 vCPUs (AMD EPYC, Intel Xeon).", "r²SCAN relaxation of the glass in the DFT code, 6 runs (131 atoms): 107 to 351 s each on 16 vCPUs (AMD EPYC, Intel Xeon).", "levels of the glass in the DFT code, once with HSE06 and twice with dielectric-dependent PBE0, 6 runs (131 atoms): 126 to 212 s each on 16 vCPUs (AMD EPYC, Intel Xeon).", "melt and quench of the insulator on the channel with PET-MAD, 10 runs (325 atoms): 1,555 to 1,961 s each on 16 vCPUs (AMD EPYC).", "r²SCAN relaxation of the stack in the DFT code, 10 runs (415 atoms): 449 to 1,311 s each on 16 vCPUs (Intel Xeon)."]}